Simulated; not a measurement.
{"formula": "Sn2(SO4)3", "space_group": "P-1", "property": "relaxed structure and formation energy", "method": {"name": "r²SCAN+rVV10", "program": "dft", "known_error": "On layered crystals in our tests, it missed measured formation enthalpies by 0.08 eV per atom and volumes by 1.9% on average. Its competing phases and elements may have used any of our builds. Put on one zero, their energies agreed within 0.13 meV per atom in nine of ten, but about one magnetic run in fifty ended in another state."}, "notes": ["The values with spin–orbit coupling rest on a further run, with no atom moved. All the others leave it out.", "The hull is built from a list of measured and predicted phases of these elements, in the same method. Most of those were relaxed by a learned potential and then loosely by DFT, which in a few left the potential's cell as it was.", "A label such as Sn1 counts that element's sites, in the structure's order.", "The formation energy is relative to grey Sn, orthorhombic S₈ and O₂ molecules.", "The gap in r²SCAN+rVV10 is typically 20 to 30% too narrow, by our tests."], "values": {"formation_energy_eV_per_atom": -1.522, "energy_above_hull_meV_per_atom": 5, "cohesive_energy_eV_per_atom": 4.48, "band_gap_eV": 3.73, "gap_is_direct": false, "least_direct_gap_eV": 3.95, "density_g_per_cm3": 3.88, "volume_Å3_per_atom": 13.22, "magnetic_order": "none", "formation_energy_with_spin_orbit_eV_per_atom": -1.518, "band_gap_with_spin_orbit_eV": 3.73, "least_direct_gap_with_spin_orbit_eV": 3.95, "dimensions_of_bonding": 3, "is_polar": false, "nearest_neighbours_Å": {"S–O": 1.43, "Sn–O": 2.02}, "neighbours": {"Sn1 and Sn2": "6 O at 2.02 to 2.05 Å [SnO₆ octahedron, angles 87 to 93°]", "Sn3": "7 O at 2.22 to 2.92 Å", "S1, S2 and S3": "4 O at 1.43 to 1.52 Å", "O1, O2, O3, O6, O7, O8 and O9": "1 S at 1.46 to 1.52 Å and 1 Sn at 2.02 to 2.22 Å (S–O–Sn 132 to 145°)", "O4, O5, O11 and O12": "1 S at 1.43 to 1.45 Å and 1 Sn at 2.38 to 2.58 Å (S–O–Sn 130 to 170°)", "O10": "1 S at 1.45 Å and 2 Sn at 2.80 and 2.92 Å"}, "lowest_mixture_of_other_formulas": [{"formula": "Sn(SO4)2", "space_group": "Pbca", "share_of_atoms": 0.863, "formation_energy_eV_per_atom": -1.504, "structure_is_from": "the Materials Project"}, {"formula": "SnO2", "space_group": "P4_2/mnm", "share_of_atoms": 0.118, "formation_energy_eV_per_atom": -1.953, "structure_is_from": "the Materials Project"}, {"formula": "S", "share_of_atoms": 0.02}], "energy_above_that_mixture_meV_per_atom": 5}, "structure": {"cell": {"a": 4.828, "b": 8.041, "c": 12.093, "alpha": 88.97, "beta": 86.57, "gamma": 73.51}, "sites": [["Sn", "1a", 0, 0, 0], ["Sn", "1b", 0, 0, 0.5], ["Sn", "2i", 0.2069, 0.4897, 0.2432], ["S", "2i", 0.1391, 0.8409, 0.7505], ["S", "2i", 0.3719, 0.289, 0.513], ["S", "2i", 0.3667, 0.2824, 0.9563], ["O", "2i", 0.0395, 0.6986, 0.7107], ["O", "2i", 0.0642, 0.0672, 0.157], ["O", "2i", 0.1186, 0.9751, 0.6612], ["O", "2i", 0.1901, 0.3638, 0.6081], ["O", "2i", 0.2048, 0.3621, 0.0552], ["O", "2i", 0.2842, 0.1395, 0.4661], ["O", "2i", 0.2966, 0.114, 0.9317], ["O", "2i", 0.3105, 0.7709, 0.0259], ["O", "2i", 0.3234, 0.7882, 0.4485], ["O", "2i", 0.3208, 0.3906, 0.8582], ["O", "2i", 0.3857, 0.4062, 0.4214], ["O", "2i", 0.4337, 0.7841, 0.7851]], "relaxed_in": "r²SCAN+rVV10", "before_relaxation": {"source": "a calculated one from the Open Quantum Materials Database", "space_group": "P-1", "cell": {"a": 4.802, "b": 8.008, "c": 11.993, "alpha": 89.11, "beta": 86.13, "gamma": 73.75}, "sites": [["Sn", "1a", 0, 0, 0], ["Sn", "1b", 0, 0, 0.5], ["Sn", "2i", 0.1925, 0.4958, 0.245], ["S", "2i", 0.1466, 0.8422, 0.7488], ["S", "2i", 0.3659, 0.2893, 0.5173], ["S", "2i", 0.3698, 0.2847, 0.9519], ["O", "2i", 0.0642, 0.6953, 0.7032], ["O", "2i", 0.067, 0.0786, 0.1553], ["O", "2i", 0.1059, 0.9877, 0.6644], ["O", "2i", 0.1996, 0.3393, 0.6223], ["O", "2i", 0.2069, 0.3657, 0.052], ["O", "2i", 0.2944, 0.1376, 0.4629], ["O", "2i", 0.3031, 0.1135, 0.9266], ["O", "2i", 0.3039, 0.7658, 0.0318], ["O", "2i", 0.3164, 0.7777, 0.4551], ["O", "2i", 0.3245, 0.3928, 0.8521], ["O", "2i", 0.3386, 0.4247, 0.4334], ["O", "2i", 0.4438, 0.7939, 0.7818]]}}, "notes_on_the_results": {"notes": ["DFT reaches this structure both by itself and after a learned potential has taken the relaxation's first steps. No distortion of lower symmetry was looked for, except any that an order of spins or orbitals brings, so the crystal may be unstable against one.", "Through their 6 O, Sn1 and Sn2 each share corners with 6 S. Through its 7 O, Sn3 shares corners with 2 Sn and 7 S. Through their 4 O, S1 and S2 each share corners with 4 Sn. Through its 4 O, S3 shares corners with 5 Sn.", "Another structure of this formula, one from the Materials Project in space group R-3, lies 19 meV per atom above the crystal.", "No moments survive from a start with parallel spins.", "The band gap is indirect, from the zone-boundary point k = (0.5, 0, 0.5) to a point near k = (0.1, −0.09, 0.12). The least direct gap lies at a point near k = (0.28, 0.09, 0.21). Here k is in the reciprocal axes of the conventional cell."]}, "run_times": {"relaxation_and_ground_state": ["The learned potential PET-MAD, first guess at the structure, which DFT may not use (34 atoms): 22 s on 4 vCPUs (AMD EPYC).", "r²SCAN+rVV10 single point, 3 runs (34 atoms): from 7 s (16 k-points) to 15 s (24 k-points, spin-polarised) on 16 vCPUs (AMD EPYC), summing to 37 s.", "r²SCAN+rVV10 relaxation, 3 runs (34 atoms): from 17 s (96 k-points, 2 steps) to 30 s (24 k-points, 10 steps) on 16 vCPUs (AMD EPYC), summing to 69 s.", "r²SCAN+rVV10 single point with band energies, 3 runs (34 atoms, 24 k-points): from 21 s (bands at 60 k-points) to 31 s (bands at 125 k-points) on 16 vCPUs (AMD EPYC), summing to 75 s.", "r²SCAN+rVV10+SOC single point with band energies (34 atoms, 16 k-points, bands at 16 k-points): 31 s on 16 vCPUs (AMD EPYC).", "Together these used 58 vCPU-minutes."]}}